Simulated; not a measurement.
{"formula": "Hf6CoSn2", "space_group": "P-62m", "property": "Bader charges", "method": {"name": "r²SCAN, with Bader's analysis of the density", "program": "our DFT code", "known_error": "In our tests on over 100 crystals, our DFT code's and VASP's mean charges of an element differed by 0.01 e in the median, and by about 0.3 e at most, in perchlorates, where our DFT code's match a calculation with all the electrons."}, "notes": ["Sites are numbered by element in the order of the structure's list, and are given only where an element's atoms differ by 0.05 e or more.", "A Bader charge is not an oxidation state: in a salt it's usually smaller, and in an alloy it also counts how the atoms share the space.", "Our own script averages the atoms' charges, and gives any maximum of the density on a bond between two like atoms of a non-metal or metalloid to those atoms.", "Electrons between the atoms, as in an electride, count as an atom's unless the density has a maximum there.", "The values leave out spin–orbit coupling."], "structure": {"cell": {"a": 7.91, "c": 3.412}, "sites": [["Hf", "3f", 0.3916, 0, 0], ["Hf", "3g", 0.7598, 0, 0.5], ["Co", "1a", 0, 0, 0], ["Sn", "2d", "1/3", "2/3", 0.5]], "relaxed_in": "r²SCAN", "starting_structure": "a calculated one from the Open Quantum Materials Database"}, "values": {"mean_charges_e": {"Hf": 0.93, "Co": -2.24, "Sn": -1.66}, "charges_of_unlike_sites_e": {"Hf1": 0.88, "Hf2": 0.97}, "mean_basin_volumes_Å3": {"Hf": 17.9, "Co": 20.6, "Sn": 28.4}}, "ground_state": {"method": "r²SCAN", "program": "our DFT code", "energy_above_hull_meV_per_atom": 0, "magnetic_order": "none"}, "run_times": {"this_property": ["Our DFT code, r²SCAN single point with Bader charges (9 atoms, 735 k-points): 81 s on 4 vCPUs (AMD EPYC)."]}}